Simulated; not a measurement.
{"formula": "Tl2AlF5", "space_group": "Cmcm", "property": "Bader charges", "method": {"name": "r²SCAN, with Bader's analysis of the density", "program": "our DFT code", "known_error": "In our tests on over 100 crystals, our DFT code's and VASP's mean charges of an element differed by 0.01 e in the median, and by about 0.3 e at most, in perchlorates, where our DFT code's match a calculation with all the electrons."}, "notes": ["A Bader charge is not an oxidation state: in a salt it's usually smaller, and in an alloy it also counts how the atoms share the space.", "Our own script averages the atoms' charges, and gives any maximum of the density on a bond between two like atoms of a non-metal or metalloid to those atoms.", "The values leave out spin–orbit coupling.", "The remaining notes are on the crystal's structure and ground state.", "Without spin–orbit coupling, the gap in r²SCAN of a halide of Tl or Pb is typically about 10% too narrow.", "With spin–orbit coupling a gap in r²SCAN is usually too narrow, so it needn't be nearer the real one than the gap without."], "values": {"mean_charges_e": {"Tl": 0.89, "Al": 2.64, "F": -0.88}, "mean_basin_volumes_Å3": {"Tl": 28.8, "Al": 3.0, "F": 14.3}}, "structure": {"cell": {"a": 8.831, "b": 8.832, "c": 7.456}, "sites": [["Tl", "8g", 0.2494, 0.2521, 0.25], ["Al", "4a", 0, 0, 0], ["F", "4c", 0, 0.0043, 0.25], ["F", "8e", 0.203, 0, 0], ["F", "8f", 0, 0.203, 0.5049]], "relaxed_in": "r²SCAN", "starting_structure": "a calculated one from the Materials Project"}, "ground_state": {"method": "r²SCAN", "program": "our DFT code", "energy_above_hull_meV_per_atom": 12, "magnetic_order": "none"}, "notes_on_the_results": {"notes": ["The basins leave out 9% of the cell, where the density is under 0.001 electrons per bohr³.", "The remaining notes are on the crystal's structure and ground state.", "The crystal's structure is within 0.1 Å of space group P4/mmm."]}, "run_times": {"this_property": ["Our DFT code, r²SCAN single point with Bader charges (16 atoms, 144 k-points): 19 s on 4 vCPUs (AMD EPYC)."]}}